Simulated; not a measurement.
{"formula": "Ta2Co2AlSb", "space_group": "I-42d", "property": "Seebeck coefficient against doping and temperature", "of": {"carriers": "holes"}, "method": {"name": "Boltzmann equation at a constant relaxation time, on r²SCAN's bands with spin–orbit coupling", "program": "The DFT code and BoltzTraP2 26.3.1", "known_error": "In our only tests with gaps over 1 eV in r²SCAN, on three oxides and TiCoSb, whose gaps reach 2.2 eV, it fell short of all 14 measured coefficients, typically by a third."}, "notes": ["BoltzTraP2 interpolated the bands from 115 k-points that symmetry leaves distinct, and misses further points near the edges by about 2 meV.", "In an intermetallic compound of a transition metal, HSE06 can make the gap far too wide.", "Each mass is that of one parabolic band with as many holes and the same conductivity or Seebeck coefficient. Those are of the holes alone, and count the undoped crystal's own among them.", "The values without an axis are for grains of all orientations side by side.", "While one sign of carrier conducts, the coefficient depends on how the relaxation time changes with energy, and not on its length. The second set of values has scattering in proportion to the density of states, which in doped crystals missed measurements by more, nearly always falling short, and sometimes had the wrong sign.", "Doping only moves the Fermi level in the static crystal's bands, which is crude at 10²¹ per cm³. Phonon drag and polarons are left out, and whether the crystal can be so doped or so heated isn't calculated.", "The remaining notes are on the crystal's structure and ground state.", "r²SCAN puts the magnetic metals Cr, Fe and Co too low in energy beside many of their compounds, so one that has been made can seem unstable, most of all where that element is among its competing phases.", "In an intermetallic compound, boride, carbide or silicide of a transition metal, the gap in r²SCAN can be too wide as well as too narrow."], "caution": "Some of these results are doubtful; see the notes after them.", "values": {"net_doping_per_cm3": [1e+18, 1e+19, 1e+20, 1e+21], "seebeck_coefficient_microvolt_per_K": {"300 K": [541, 346, 179, 108], "600 K": [718, 521, 332, 180], "900 K": [319, 597, 412, 229]}, "seebeck_coefficient_with_scattering_by_density_of_states_microvolt_per_K": {"300 K": [451, 257, 90, -28], "600 K": [583, 385, 194, 35], "900 K": [261, 465, 278, 98]}, "seebeck_coefficient_by_axis_microvolt_per_K": {"a": {"300 K": [537, 342, 173, 103], "600 K": [712, 515, 326, 178], "900 K": [358, 596, 410, 229]}, "c": {"300 K": [567, 372, 209, 128], "600 K": [746, 549, 357, 190], "900 K": [192, 601, 420, 231]}}, "conductivity_over_relaxation_time_1e18_per_ohm_m_s": {"300 K": [0.03, 0.3, 2.9, 19], "600 K": [0.019, 0.19, 1.8, 14], "900 K": [0.022, 0.12, 1.2, 10]}, "conductivity_over_relaxation_time_by_axis_1e18_per_ohm_m_s": {"a": {"300 K": [0.039, 0.39, 3.6, 22], "600 K": [0.023, 0.23, 2.2, 17], "900 K": [0.025, 0.14, 1.4, 12]}, "c": {"300 K": [0.013, 0.13, 1.4, 13], "600 K": [0.011, 0.11, 1.1, 9.3], "900 K": [0.015, 0.075, 0.73, 6.7]}}, "undoped_seebeck_coefficient_microvolt_per_K": {"600 K": -68, "900 K": -176}, "undoped_seebeck_coefficient_with_scattering_by_density_of_states_microvolt_per_K": {"600 K": 77, "900 K": -159}, "undoped_seebeck_coefficient_by_axis_microvolt_per_K": {"a": {"600 K": 33, "900 K": -131}, "c": {"600 K": -349, "900 K": -301}}, "undoped_conductivity_over_relaxation_time_1e18_per_ohm_m_s": {"600 K": 0.00032, "900 K": 0.02}, "undoped_conductivity_over_relaxation_time_by_axis_1e18_per_ohm_m_s": {"a": {"600 K": 0.00035, "900 K": 0.022}, "c": {"600 K": 0.00026, "900 K": 0.016}}, "undoped_carriers_of_each_sign_per_cm3": {"600 K": 7800000000000000.0, "900 K": 6.4e+17}, "fermi_level_below_the_valence_band_top_eV": {"300 K": [-0.09, -0.03, 0.05, 0.16], "600 K": [-0.28, -0.16, -0.03, 0.1], "900 K": [-0.49, -0.33, -0.15, 0.04]}, "conductivity_mass_in_electron_masses": {"300 K": [0.93, 0.93, 0.99, 1.5], "600 K": [1.5, 1.5, 1.6, 2.0], "900 K": [2.3, 2.3, 2.4, 2.7]}, "seebeck_mass_in_electron_masses": {"300 K": [1.4, 1.5, 1.7, 4.0], "600 K": [2.9, 2.9, 3.0, 4.0], "900 K": [3.8, 3.8, 3.8, 4.1]}, "highest_power_factor_over_relaxation_time_1e10_W_per_m_K2_s": {"300 K": 23, "600 K": 46, "900 K": 55}, "doping_at_that_power_factor_per_cm3": {"300 K": 1e+21, "600 K": 1e+21, "900 K": 1e+21}, "seebeck_coefficient_at_that_power_factor_microvolt_per_K": {"300 K": 108, "600 K": 180, "900 K": 229}, "gap_of_these_bands_eV": 1.05}, "structure": {"cell": {"a": 5.818, "c": 11.63}, "sites": [["Ta", "8c", 0, 0, 0.2434], ["Co", "8d", 0.2466, 0.25, 0.125], ["Al", "4a", 0, 0, 0], ["Sb", "4b", 0, 0, 0.5]], "relaxed_in": "r²SCAN", "starting_structure": "a calculated one from the Open Quantum Materials Database"}, "ground_state": {"method": "r²SCAN", "program": "dft", "energy_above_hull_meV_per_atom": 51, "magnetic_order": "none"}, "notes_on_the_results": {"notes": ["The undoped crystal's own electrons and holes change the coefficient by 10 μV/K or more up to 10¹⁹ per cm³ at 900 K, and the second set's often at heavier doping and lower temperature too. Those values hang on the gap, and on giving electrons and holes the same relaxation time. HSE06 gives these bands a gap of 1.31 eV.", "The bands have a gap of 1.05 eV, against a gap of 1.11 eV without spin–orbit coupling.", "Within 0.3 eV of their top, the valence bands have maxima at Γ (one valley), at Γ (one valley, 0.03 eV lower), at the zone-boundary point k = (0.5, 0.5, 0) (2 valleys, shared by 2 bands, 0.15 eV lower) and at the zone-boundary point k = (0.5, 0.5, 0) (2 valleys, shared by 2 bands, 0.19 eV lower). Here k is in the reciprocal axes of the conventional cell. Valleys with a barrier of under 15 meV between them count as one.", "The undoped values hang on the gap, and the coefficient above all on the assumption that electrons and holes have the same relaxation time. At 600 K the two sets disagree even in its sign, so the bands alone don't settle it. At 600 K they hold only for a perfect crystal, since a real one's defects can outnumber so few carriers. At 300 K the gap is too wide for the sums to give them.", "The highest power factor is sought among the dopings of 10¹⁷ to 10²¹ per cm³ that give the coefficient the carriers' own sign, and leave the Fermi level within 0.5 eV of the gap. At 300, 600 and 900 K it is still rising at one of those limits."]}, "run_times": {"this_property": ["r²SCAN+SOC single point with band energies, 3 runs (12 atoms, 75 k-points): from 26 s (bands at 27 k-points) to 1.8 min (bands at 89 k-points) on 16 vCPUs (Intel Xeon), summing to 2.9 min.", "BoltzTraP2, band interpolation and Boltzmann transport (12 atoms, 32 bands, 115 irreducible k-points): 10 s on 4 vCPUs (Intel Xeon).", "BoltzTraP2, band interpolation and search for valleys (12 atoms, 32 bands, 115 irreducible k-points): 4 s on 4 vCPUs (AMD EPYC).", "Together these used 47 vCPU-minutes."]}}